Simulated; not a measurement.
{"material": "amorphous La₀.₈Be₀.₂O₁.₀₂N₀.₂₅ on monolayer WS₂", "family": "amorphous insulators on monolayer channels", "design": {"channel": "WS2", "host": "La", "guest": "Be", "share": 0.2, "nitrogen": 0.2}, "what": "one periodic stack of amorphous La₀.₈Be₀.₂O₁.₀₂N₀.₂₅ and monolayer WS₂, with two interfaces", "formula": "Be10La39W12H8N13O53S24", "method": "A stack is periodic, with one perfect trigonal prismatic sheet of 12 formula units between the two faces of a film of the insulator. The film was melted and quenched alone by the learned potential PET-MAD, with every mass set to 25 u, and four hydrogens on each face, which extra anions balance (two H₂O in an oxide). Restraints kept it within 21 Å, the anions apart, and each hydrogen on an anion near its face. That potential, with D3's dispersion, laid the sheet on the film and set the stack's height. Then r²SCAN+rVV10 relaxed its atoms for up to about eight steps at Γ, and r²SCAN at one other k-point lined up the sheet and the film's middle by the potentials at their atoms. The insulator's edges are medians over 6 cells of the glass alone, which PET-MAD quenched and r²SCAN relaxed. They are from PBE0 with 1/ε∞ of exact exchange, in one snapshot of PET-MAD's zero-point and 300 K vibrations. The sheet is cut from the 2H crystal, as r²SCAN+rVV10 relaxes that. Its edges are the free sheet's in HSE06, each moved as spin–orbit coupling moves r²SCAN's. The code is our DFT code, but for the crystal, the spin–orbit shifts and the glass's ε∞, which are VASP's.", "check_against_measurements": {"summary": "This method failed its check, against 20 barriers for holes by photoemission on MoS₂ and WS₂ of one or more layers. A change of insulator was 1.31 eV off (root mean square), where 0.5 was allowed and predicting no change gives 1.28. The values were 1.0 eV off, and the worst, one each of TiO₂ and ZnO, 2.5 eV. Three changes of channel on silica were 0.95 eV off, against 0.57. Six conduction edges by internal photoemission were from 0.4 eV too low to 1.4 eV too high. These figures are from before hydrogen was tethered to the anions in the melt. The channel's gap, which the barrier for electrons subtracts, is unchecked, as are the density, the permittivity and the bonds.", "properties": {}}, "caveats": ["The barriers rest on the dipoles of the film's faces, which the potential and the assumed amount of hydrogen set, and the standard errors leave that out. The potential feels no long-range field, and nothing keeps a film unpolarised. So a stack's barriers are for the film's middle, between faces whose own can differ by 2 eV. An insulator that is grown on a sheet may meet it quite differently, and its screening of the sheet's gap isn't included.", "A stack has a gap if r²SCAN gives it over 0.3 eV at its one k-point. The others are averaged in, and the mean is unsound if they are the majority.", "By our own rule, a cell is partly crystallised if its cations' strongest Bragg peak is over half a perfect crystal's. Glassy ones have 0.15 to 0.4 of it, and some lie between.", "The hybrid's gaps of these glasses can miss those of real films by about 2 eV either way. Silica's is 9.9 eV against a measured 8.9 (Afanas'ev and Stesmans, 2000).", "The quick quench leaves defects in some films, such as molecules of water, or silicon with under four anions."], "this_stack": {"electron_barrier_ev": 2.13, "hole_barrier_ev": -0.698, "r2scan_gap_at_one_k_point_ev": 0.495}, "mean_of_all_stacks": {"electron_barrier_ev": null, "hole_barrier_ev": null, "percent_with_a_gap": 6.25}, "partly_crystallised": false, "strongest_bragg_peak_of_the_cations": 0.191, "closest_pair_across_without_hydrogen": {"atoms": "S–N", "angstrom": 1.96}, "hydrogens_on_no_anion": 0, "oxygens_with_two_or_more_hydrogens": 0, "quench_ps": 15.0, "structure_from_learned_potential": {"lattice_angstrom": [[10.97, 0.0, 0.0], [-5.485, 9.5, 0.0], [0.0, 0.0, 25.591]], "sites_fractional": [["W", 0.1659, 0.659, 0.0641], ["S", 0.832, 0.3225, 0.0029], ["S", 0.8313, 0.3244, 0.1245], ["W", 0.3312, 0.9908, 0.063], ["S", 0.9988, 0.6566, 0.0024], ["S", 0.9971, 0.6576, 0.1246], ["W", 0.1631, 0.156, 0.061], ["S", 0.8308, 0.8247, 0.0014], ["S", 0.8305, 0.8235, 0.1232], ["W", 0.3321, 0.4907, 0.062], ["S", 0.9968, 0.1587, 0.0008], ["S", 0.9994, 0.157, 0.1239], ["W", 0.4981, 0.8247, 0.0625], ["S", 0.1652, 0.4929, 0.004], ["S", 0.1671, 0.4909, 0.1246], ["W", 0.4985, 0.3243, 0.0614], ["S", 0.1646, 0.9889, 0.0008], ["S", 0.1636, 0.9913, 0.1238], ["W", 0.6651, 0.6568, 0.0618], ["S", 0.3308, 0.3242, 0.9999], ["S", 0.3293, 0.3214, 0.121], ["W", 0.8316, 0.9917, 0.0626], ["S", 0.4987, 0.6582, 0.0008], ["S", 0.4986, 0.6572, 0.1225], ["W", 0.6643, 0.1569, 0.0631], ["S", 0.3305, 0.8242, 0.0023], ["S", 0.3331, 0.8254, 0.1242], ["W", 0.832, 0.4905, 0.0628], ["S", 0.498, 0.1562, 0.0012], ["S", 0.498, 0.1594, 0.1237], ["W", 0.9982, 0.8239, 0.063], ["S", 0.6667, 0.491, 0.0003], ["S", 0.6659, 0.4908, 0.1222], ["W", 0.9985, 0.324, 0.0637], ["S", 0.6646, 0.9906, 0.001], ["S", 0.6644, 0.9904, 0.1239], ["La", 0.9239, 0.5371, 0.2811], ["La", 0.9833, 0.3866, 0.4572], ["N", 0.3721, 0.9132, 0.7596], ["La", 0.9758, 0.7963, 0.8934], ["La", 0.5946, 0.5987, 0.2852], ["La", 0.1081, 0.4542, 0.593], ["La", 0.8556, 0.6292, 0.5302], ["O", 0.2773, 0.8794, 0.4686], ["O", 0.7495, 0.6676, 0.6466], ["O", 0.1568, 0.7313, 0.3098], ["O", 0.9026, 0.25, 0.535], ["La", 0.5039, 0.2306, 0.2509], ["La", 0.3852, 0.9546, 0.8497], ["Be", 0.2939, 0.3174, 0.7168], ["O", 0.8915, 0.1315, 0.265], ["O", 0.0359, 0.8777, 0.4638], ["O", 0.0476, 0.2545, 0.8039], ["O", 0.8029, 0.2895, 0.7875], ["La", 0.2641, 0.5845, 0.328], ["O", 0.0113, 0.919, 0.5874], ["O", 0.9152, 0.5484, 0.4592], ["O", 0.8525, 0.6743, 0.8162], ["Be", 0.3138, 0.3294, 0.6137], ["O", 0.63, 0.9985, 0.8346], ["O", 0.0434, 0.4113, 0.2622], ["N", 0.572, 0.7957, 0.6998], ["La", 0.8743, 0.1962, 0.8623], ["Be", 0.3349, 0.8831, 0.3141], ["N", 0.0909, 0.6768, 0.8728], ["O", 0.5789, 0.1696, 0.675], ["O", 0.2557, 0.4337, 0.7222], ["O", 0.1827, 0.4412, 0.5108], ["N", 0.06, 0.8932, 0.7173], ["La", 0.0041, 0.7387, 0.6469], ["O", 0.7428, 0.9644, 0.5939], ["O", 0.26, 0.1616, 0.2707], ["La", 0.1031, 0.7346, 0.4043], ["O", 0.882, 0.718, 0.244], ["Be", 0.1696, 0.9801, 0.5811], ["O", 0.2492, 0.9357, 0.62], ["O", 0.502, 0.2236, 0.8629], ["La", 0.4976, 0.012, 0.4107], ["N", 0.3759, 0.7275, 0.8801], ["La", 0.0449, 0.0428, 0.7878], ["O", 0.8613, 0.0303, 0.7291], ["La", 0.9484, 0.0548, 0.6429], ["O", 0.2041, 0.5858, 0.7952], ["La", 0.6191, 0.7992, 0.8717], ["N", 0.3312, 0.316, 0.4598], ["O", 0.5436, 0.3742, 0.3287], ["O", 0.2466, 0.0564, 0.53], ["O", 0.0572, 0.5913, 0.7006], ["N", 0.4947, 0.4204, 0.22], ["La", 0.6903, 0.4156, 0.813], ["O", 0.4933, 0.6244, 0.3709], ["La", 0.9989, 0.3638, 0.7336], ["La", 0.3314, 0.6877, 0.7139], ["La", 0.2285, 0.3391, 0.2375], ["La", 0.6394, 0.0285, 0.7383], ["O", 0.0767, 0.652, 0.5667], ["La", 0.9707, 0.1834, 0.3491], ["La", 0.6022, 0.4125, 0.6501], ["O", 0.6492, 0.8054, 0.2344], ["N", 0.8753, 0.684, 0.3574], ["O", 0.5, 0.7632, 0.527], ["La", 0.3302, 0.8273, 0.5541], ["La", 0.723, 0.1994, 0.5971], ["La", 0.2893, 0.4383, 0.8193], ["La", 0.0812, 0.7276, 0.7805], ["O", 0.5615, 0.0637, 0.5233], ["N", 0.7497, 0.2809, 0.266], ["O", 0.7012, 0.6296, 0.4674], ["O", 0.5363, 0.2367, 0.4299], ["O", 0.9285, 0.2697, 0.651], ["O", 0.2043, 0.3371, 0.3365], ["La", 0.8496, 0.8448, 0.4094], ["O", 0.158, 0.255, 0.5975], ["N", 0.7057, 0.3986, 0.5684], ["O", 0.841, 0.4171, 0.8903], ["O", 0.5455, 0.6262, 0.8125], ["La", 0.1069, 0.926, 0.2862], ["Be", 0.529, 0.7805, 0.3765], ["O", 0.0368, 0.0168, 0.3534], ["La", 0.7195, 0.7213, 0.7406], ["Be", 0.8955, 0.2737, 0.2542], ["O", 0.1892, 0.5715, 0.4172], ["O", 0.877, 0.9655, 0.8634], ["O", 0.9333, 0.1237, 0.4426], ["La", 0.71, 0.4747, 0.4009], ["O", 0.3462, 0.2793, 0.6663], ["O", 0.6275, 0.8686, 0.4222], ["O", 0.3242, 0.6611, 0.6202], ["Be", 0.1847, 0.9418, 0.4856], ["La", 0.716, 0.9851, 0.5037], ["O", 0.8707, 0.3932, 0.363], ["N", 0.107, 0.4393, 0.8848], ["O", 0.2796, 0.2255, 0.7641], ["La", 0.6277, 0.9908, 0.273], ["La", 0.5664, 0.7152, 0.6105], ["O", 0.6499, 0.4825, 0.7366], ["La", 0.3241, 0.2237, 0.3714], ["La", 0.3224, 0.0584, 0.7025], ["Be", 0.2088, 0.6244, 0.8588], ["N", 0.3868, 0.9664, 0.2554], ["La", 0.486, 0.2655, 0.5142], ["Be", 0.0103, 0.5159, 0.8886], ["O", 0.3003, 0.9843, 0.3562], ["O", 0.3755, 0.5621, 0.2595], ["O", 0.4476, 0.4394, 0.5853], ["Be", 0.7609, 0.2657, 0.3297], ["La", 0.4013, 0.5599, 0.464], ["O", 0.7018, 0.1193, 0.354], ["O", 0.1522, 0.9417, 0.8398], ["N", 0.4482, 0.8397, 0.3415], ["La", 0.1222, 0.1915, 0.5058], ["H", 0.8643, 0.7338, 0.2084], ["H", 0.3539, 0.8992, 0.2242], ["H", 0.5711, 0.7585, 0.2104], ["H", 0.5067, 0.4884, 0.1908], ["H", 0.357, 0.7234, 0.9193], ["H", 0.143, 0.4351, 0.9209], ["H", 0.4871, 0.2423, 0.8984], ["H", 0.801, 0.3989, 0.9249]]}, "structure_after_r2scan": {"lattice_angstrom": [[10.97, 0.0, 0.0], [-5.485, 9.5, 0.0], [0.0, 0.0, 25.591]], "sites_fractional": [["W", 0.1754, 0.6436, 0.0644], ["S", 0.8421, 0.3085, 0.0015], ["S", 0.8404, 0.3116, 0.1242], ["W", 0.3383, 0.9746, 0.0645], ["S", 0.0082, 0.6406, 0.0022], ["S", 0.0027, 0.638, 0.125], ["W", 0.1686, 0.1397, 0.0636], ["S", 0.8345, 0.8041, 0.0042], ["S", 0.8381, 0.8078, 0.1248], ["W", 0.3393, 0.4753, 0.0649], ["S", 0.0043, 0.1406, 0.0013], ["S", 0.0043, 0.1406, 0.1258], ["W", 0.5053, 0.8102, 0.064], ["S", 0.1764, 0.4768, 0.0045], ["S", 0.1719, 0.4749, 0.1258], ["W", 0.5105, 0.3155, 0.0658], ["S", 0.1718, 0.974, 0.0028], ["S", 0.1695, 0.9729, 0.1253], ["W", 0.6695, 0.6318, 0.0665], ["S", 0.3404, 0.3091, 0.0035], ["S", 0.3331, 0.3037, 0.1254], ["W", 0.838, 0.9768, 0.0639], ["S", 0.5082, 0.6414, 0.0039], ["S", 0.5039, 0.644, 0.1257], ["W", 0.6747, 0.1445, 0.0634], ["S", 0.3398, 0.8105, 0.0022], ["S", 0.3398, 0.8097, 0.1261], ["W", 0.8368, 0.4747, 0.0608], ["S", 0.5065, 0.1448, 0.0037], ["S", 0.5076, 0.1429, 0.1253], ["W", 0.0046, 0.805, 0.0639], ["S", 0.6683, 0.4738, 0.0008], ["S", 0.6494, 0.4721, 0.1365], ["W", 0.0076, 0.3072, 0.0637], ["S", 0.6718, 0.9758, 0.002], ["S", 0.672, 0.9777, 0.1251], ["La", 0.9147, 0.5469, 0.2803], ["La", 0.9959, 0.4065, 0.4637], ["N", 0.369, 0.9097, 0.7579], ["La", 0.987, 0.8126, 0.8948], ["La", 0.6096, 0.6094, 0.2866], ["La", 0.1097, 0.4619, 0.5995], ["La", 0.8524, 0.6363, 0.5302], ["O", 0.2729, 0.8848, 0.4669], ["O", 0.7584, 0.6822, 0.6403], ["O", 0.1532, 0.7365, 0.3089], ["O", 0.9185, 0.2649, 0.5406], ["La", 0.4922, 0.2354, 0.2506], ["La", 0.3826, 0.9378, 0.8473], ["Be", 0.2958, 0.322, 0.7181], ["O", 0.9005, 0.1521, 0.2624], ["O", 0.0299, 0.8798, 0.4642], ["O", 0.04, 0.2532, 0.8059], ["O", 0.795, 0.2861, 0.7929], ["La", 0.2676, 0.5892, 0.3234], ["O", 0.0171, 0.9353, 0.5859], ["O", 0.9158, 0.5598, 0.4573], ["O", 0.8581, 0.7169, 0.8186], ["Be", 0.3231, 0.3424, 0.6175], ["O", 0.6261, 0.9792, 0.8287], ["O", 0.0331, 0.4285, 0.2543], ["N", 0.5742, 0.787, 0.7024], ["La", 0.8598, 0.1933, 0.8621], ["Be", 0.3289, 0.8892, 0.313], ["N", 0.1088, 0.6983, 0.8724], ["O", 0.5768, 0.1734, 0.6738], ["O", 0.2467, 0.4303, 0.7216], ["O", 0.1942, 0.4651, 0.5149], ["N", 0.0564, 0.892, 0.7162], ["La", 0.013, 0.7452, 0.6442], ["O", 0.7399, 0.9737, 0.5941], ["O", 0.25, 0.1673, 0.267], ["La", 0.1042, 0.74, 0.4033], ["O", 0.8796, 0.7357, 0.2427], ["Be", 0.1746, 0.9923, 0.5803], ["O", 0.2522, 0.9437, 0.6183], ["O", 0.5297, 0.2077, 0.8628], ["La", 0.4899, 0.0169, 0.4103], ["N", 0.3764, 0.6909, 0.8728], ["La", 0.0452, 0.0464, 0.7901], ["O", 0.8568, 0.015, 0.7307], ["La", 0.9481, 0.0609, 0.643], ["O", 0.1852, 0.5774, 0.7943], ["La", 0.6305, 0.7842, 0.8569], ["N", 0.3245, 0.3251, 0.459], ["O", 0.5335, 0.3812, 0.3255], ["O", 0.2491, 0.065, 0.5283], ["O", 0.0703, 0.599, 0.6946], ["N", 0.5609, 0.4533, 0.2049], ["La", 0.6785, 0.4382, 0.8144], ["O", 0.4978, 0.6363, 0.366], ["La", 0.9904, 0.3744, 0.7381], ["La", 0.3307, 0.6862, 0.7142], ["La", 0.1702, 0.3139, 0.2398], ["La", 0.6422, 0.0289, 0.7365], ["O", 0.0773, 0.6538, 0.5643], ["La", 0.9477, 0.1803, 0.3561], ["La", 0.6155, 0.4238, 0.6513], ["O", 0.6046, 0.7928, 0.2354], ["N", 0.8505, 0.6797, 0.3533], ["O", 0.5027, 0.7719, 0.5246], ["La", 0.3285, 0.8305, 0.5524], ["La", 0.7229, 0.2033, 0.597], ["La", 0.2828, 0.4365, 0.82], ["La", 0.0741, 0.7317, 0.7785], ["O", 0.5647, 0.0731, 0.5196], ["N", 0.7385, 0.2849, 0.264], ["O", 0.6878, 0.6222, 0.4679], ["O", 0.5223, 0.2387, 0.4273], ["O", 0.9187, 0.2669, 0.6558], ["O", 0.1776, 0.3352, 0.3354], ["La", 0.8392, 0.8384, 0.4097], ["O", 0.1664, 0.2663, 0.6017], ["N", 0.706, 0.4043, 0.5682], ["O", 0.8403, 0.4885, 0.8946], ["O", 0.5456, 0.5648, 0.8147], ["La", 0.1006, 0.9329, 0.2871], ["Be", 0.5291, 0.7904, 0.3732], ["O", 0.0202, 0.0159, 0.3532], ["La", 0.7512, 0.7428, 0.7322], ["Be", 0.8869, 0.2853, 0.2528], ["O", 0.191, 0.579, 0.4138], ["O", 0.878, 0.9745, 0.8691], ["O", 0.9322, 0.139, 0.447], ["La", 0.7066, 0.4709, 0.4013], ["O", 0.3618, 0.2934, 0.6693], ["O", 0.6299, 0.8789, 0.4184], ["O", 0.3301, 0.6753, 0.6201], ["Be", 0.1808, 0.948, 0.4849], ["La", 0.7153, 0.9913, 0.5023], ["O", 0.8657, 0.3987, 0.3602], ["N", 0.0779, 0.4415, 0.8877], ["O", 0.2802, 0.2297, 0.7655], ["La", 0.6205, 0.9986, 0.2717], ["La", 0.5653, 0.7193, 0.6088], ["O", 0.732, 0.5123, 0.7317], ["La", 0.3151, 0.2335, 0.3719], ["La", 0.3252, 0.0626, 0.7026], ["Be", 0.1995, 0.6164, 0.8578], ["N", 0.3828, 0.9756, 0.2538], ["La", 0.4854, 0.277, 0.5131], ["Be", 0.0045, 0.5393, 0.8916], ["O", 0.293, 0.9911, 0.3545], ["O", 0.3659, 0.5259, 0.2542], ["O", 0.4536, 0.453, 0.5877], ["Be", 0.7531, 0.2731, 0.3272], ["La", 0.4042, 0.5717, 0.463], ["O", 0.6946, 0.1274, 0.3521], ["O", 0.1618, 0.9557, 0.8405], ["N", 0.4429, 0.8461, 0.3391], ["La", 0.1227, 0.2036, 0.5102], ["H", 0.8585, 0.7425, 0.2064], ["H", 0.3503, 0.9045, 0.2237], ["H", 0.5071, 0.7241, 0.2266], ["H", 0.4927, 0.492, 0.1986], ["H", 0.3728, 0.6833, 0.9129], ["H", 0.1196, 0.4366, 0.9226], ["H", 0.4847, 0.222, 0.8931], ["H", 0.7829, 0.4199, 0.9206]]}, "definitions": "The barrier for holes is the channel's valence edge less the insulator's, and that for electrons is the insulator's conduction edge less the channel's. By our own rule, the glass's valence edge passes over one filled level for every 20 anions, which in oxides usually puts it 0.2 to 0.7 eV under the highest, and with nitrogen can put it further. Its conduction edge passes over up to as many empty levels that are spread over fewer than ten atoms.", "notes_on_the_results": {"why_null": "Most of this design's stacks have no gap, so charge can cross their interfaces and pin the line-up. The mean barriers are left null, as are those of each stack with no gap."}, "run_times": ["r²SCAN and HSE06 on the channel in our DFT code, 2 runs (3 to 12 atoms): 22 to 28 s each on 16 vCPUs (AMD EPYC, Intel Xeon).", "melt, quench and vibrations of the glass with PET-MAD, 6 runs (100 atoms): 1,671 to 2,107 s each on 4 vCPUs (AMD EPYC).", "r²SCAN relaxation of the glass in our DFT code, 6 runs (100 atoms): 109 to 633 s each on 16 vCPUs (AMD EPYC).", "levels of the glass in our DFT code, once with HSE06 and twice with dielectric-dependent PBE0, 6 runs (100 atoms): 277 to 577 s each on 16 vCPUs (AMD EPYC).", "melt and quench of the film with PET-MAD, 16 runs (123 atoms): 926 to 7,064 s each on 4 vCPUs (AMD EPYC, Intel Xeon).", "relaxation of the sheet on the film with PET-MAD and D3, 16 runs (159 atoms): 321 to 2,666 s each on 4 vCPUs (AMD EPYC, Intel Xeon).", "r²SCAN+rVV10 relaxation of the stack in our DFT code, 16 runs (159 atoms): 98 to 328 s each on 16 vCPUs (AMD EPYC, Intel Xeon)."]}